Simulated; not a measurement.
{"formula": "C23H16O", "space_group": "P-1", "property": "electric field gradients and quadrupole couplings", "method": {"name": "r²SCAN+rVV10", "program": "dft", "known_error": "In our tests on 74 crystals, 83 quadrupole couplings of various elements lay typically 10% from the measured ones, and within 25% four times in five, though small ones can be far off."}, "notes": ["The gradients are for atoms at rest. Vzz is the tensor's principal value of largest size. A coupling is the size of eQVzz/h, for the isotope's tabulated quadrupole moment Q (Stone, IAEA, INDC(NDS)-0833, 2021). A site's number counts its element's sites in the structure's order.", "Our tests had no ²H. Where water or a CH₃, NH₃ or NH₄ group turns, a measured coupling is an average, and can be far smaller.", "The remaining notes are on the crystal's structure and ground state.", "In a crystal of molecules, the gap in r²SCAN+rVV10 was typically 35 to 45% narrower than by G₀W₀ in our tests."], "structure": {"cell": {"a": 9.156, "b": 8.834, "c": 10.51, "alpha": 97.33, "beta": 116.58, "gamma": 88.07}, "sites": [["C", "2i", 0.0292, 0.1374, 0.1431], ["C", "2i", 0.0679, 0.8773, 0.6421], ["C", "2i", 0.0982, 0.1538, 0.3973], ["C", "2i", 0.0753, 0.6282, 0.3694], ["C", "2i", 0.1311, 0.8948, 0.8917], ["C", "2i", 0.1485, 0.1645, 0.2881], ["C", "2i", 0.1123, 0.745, 0.3106], ["C", "2i", 0.1809, 0.9013, 0.7836], ["C", "2i", 0.2173, 0.1708, 0.5421], ["C", "2i", 0.1987, 0.5653, 0.4829], ["C", "2i", 0.2196, 0.5431, 0.0435], ["C", "2i", 0.2551, 0.4333, 0.1359], ["C", "2i", 0.2607, 0.52, 0.9303], ["C", "2i", 0.2729, 0.7973, 0.3644], ["C", "2i", 0.3163, 0.1962, 0.3285], ["C", "2i", 0.331, 0.299, 0.1145], ["C", "2i", 0.3364, 0.3864, 0.9085], ["C", "2i", 0.3774, 0.201, 0.5779], ["C", "2i", 0.3711, 0.2759, 0.9996], ["C", "2i", 0.3718, 0.1813, 0.2125], ["C", "2i", 0.3591, 0.618, 0.5372], ["C", "2i", 0.4295, 0.2177, 0.4721], ["C", "2i", 0.3986, 0.7348, 0.4787], ["H", "2i", 0.0494, 0.4138, 0.6731], ["H", "2i", 0.0158, 0.7957, 0.223], ["H", "2i", 0.0644, 0.1421, 0.058], ["H", "2i", 0.1048, 0.8828, 0.5581], ["H", "2i", 0.1795, 0.1594, 0.6247], ["H", "2i", 0.16, 0.6465, 0.0599], ["H", "2i", 0.1707, 0.4724, 0.5271], ["H", "2i", 0.2209, 0.9145, 0.0034], ["H", "2i", 0.2344, 0.6068, 0.8593], ["H", "2i", 0.2241, 0.4517, 0.2249], ["H", "2i", 0.308, 0.9248, 0.8116], ["H", "2i", 0.3023, 0.8881, 0.3186], ["H", "2i", 0.3697, 0.3705, 0.821], ["H", "2i", 0.4303, 0.1715, 0.9843], ["H", "2i", 0.4679, 0.2139, 0.6893], ["H", "2i", 0.4553, 0.564, 0.622], ["O", "2i", 0.4459, 0.067, 0.1995]], "relaxed_in": "r²SCAN+rVV10", "starting_structure": "a measured one from the Crystallography Open Database"}, "values": {"sites": {"C1": {"Vzz_1e21_V_per_m2": 2.65, "asymmetry": 0.31}, "C2": {"Vzz_1e21_V_per_m2": 3.1, "asymmetry": 0.26}, "C3": {"Vzz_1e21_V_per_m2": 2.81, "asymmetry": 0.16}, "C4": {"Vzz_1e21_V_per_m2": 2.98, "asymmetry": 0.12}, "C5": {"Vzz_1e21_V_per_m2": 3.08, "asymmetry": 0.12}, "C6": {"Vzz_1e21_V_per_m2": 2.58, "asymmetry": 0.21}, "C7": {"Vzz_1e21_V_per_m2": 2.94, "asymmetry": 0.16}, "C8": {"Vzz_1e21_V_per_m2": 3.14, "asymmetry": 0.14}, "C9": {"Vzz_1e21_V_per_m2": 2.98, "asymmetry": 0.26}, "C10": {"Vzz_1e21_V_per_m2": 3.03, "asymmetry": 0.12}, "C11": {"Vzz_1e21_V_per_m2": 3.11, "asymmetry": 0.05}, "C12": {"Vzz_1e21_V_per_m2": 3.5, "asymmetry": 0.1}, "C13": {"Vzz_1e21_V_per_m2": 3.56, "asymmetry": 0.06}, "C14": {"Vzz_1e21_V_per_m2": 2.91, "asymmetry": 0.11}, "C15": {"Vzz_1e21_V_per_m2": 1.78, "asymmetry": 0.51}, "C16": {"Vzz_1e21_V_per_m2": 2.33, "asymmetry": 0.42}, "C17": {"Vzz_1e21_V_per_m2": 2.94, "asymmetry": 0.13}, "C18": {"Vzz_1e21_V_per_m2": 2.84, "asymmetry": 0.32}, "C19": {"Vzz_1e21_V_per_m2": 3.42, "asymmetry": 0.1}, "C20": {"Vzz_1e21_V_per_m2": 4.82, "asymmetry": 0.14}, "C21": {"Vzz_1e21_V_per_m2": 2.83, "asymmetry": 0.18}, "C22": {"Vzz_1e21_V_per_m2": 2.58, "asymmetry": 0.23}, "C23": {"Vzz_1e21_V_per_m2": 2.62, "asymmetry": 0.42}, "H1": {"Vzz_1e21_V_per_m2": 2.94, "asymmetry": 0.06, "isotope": "2H", "quadrupole_coupling_size_MHz": 0.203, "highest_NQR_line_MHz": 0.155}, "H2": {"Vzz_1e21_V_per_m2": 2.85, "asymmetry": 0.06, "isotope": "2H", "quadrupole_coupling_size_MHz": 0.197, "highest_NQR_line_MHz": 0.151}, "H3": {"Vzz_1e21_V_per_m2": 2.86, "asymmetry": 0.08, "isotope": "2H", "quadrupole_coupling_size_MHz": 0.198, "highest_NQR_line_MHz": 0.153}, "H4": {"Vzz_1e21_V_per_m2": 2.84, "asymmetry": 0.06, "isotope": "2H", "quadrupole_coupling_size_MHz": 0.196, "highest_NQR_line_MHz": 0.15}, "H5": {"Vzz_1e21_V_per_m2": 2.85, "asymmetry": 0.06, "isotope": "2H", "quadrupole_coupling_size_MHz": 0.197, "highest_NQR_line_MHz": 0.151}, "H6": {"Vzz_1e21_V_per_m2": 2.9, "asymmetry": 0.05, "isotope": "2H", "quadrupole_coupling_size_MHz": 0.201, "highest_NQR_line_MHz": 0.153}, "H7": {"Vzz_1e21_V_per_m2": 2.89, "asymmetry": 0.06, "isotope": "2H", "quadrupole_coupling_size_MHz": 0.2, "highest_NQR_line_MHz": 0.153}, "H8": {"Vzz_1e21_V_per_m2": 2.82, "asymmetry": 0.05, "isotope": "2H", "quadrupole_coupling_size_MHz": 0.195, "highest_NQR_line_MHz": 0.149}, "H9": {"Vzz_1e21_V_per_m2": 2.82, "asymmetry": 0.05, "isotope": "2H", "quadrupole_coupling_size_MHz": 0.195, "highest_NQR_line_MHz": 0.149}, "H10": {"Vzz_1e21_V_per_m2": 2.79, "asymmetry": 0.05, "isotope": "2H", "quadrupole_coupling_size_MHz": 0.193, "highest_NQR_line_MHz": 0.147}, "H11": {"Vzz_1e21_V_per_m2": 2.77, "asymmetry": 0.06, "isotope": "2H", "quadrupole_coupling_size_MHz": 0.191, "highest_NQR_line_MHz": 0.146}, "H12": {"Vzz_1e21_V_per_m2": 2.82, "asymmetry": 0.06, "isotope": "2H", "quadrupole_coupling_size_MHz": 0.195, "highest_NQR_line_MHz": 0.149}, "H13": {"Vzz_1e21_V_per_m2": 2.88, "asymmetry": 0.06, "isotope": "2H", "quadrupole_coupling_size_MHz": 0.199, "highest_NQR_line_MHz": 0.152}, "H14": {"Vzz_1e21_V_per_m2": 2.85, "asymmetry": 0.04, "isotope": "2H", "quadrupole_coupling_size_MHz": 0.197, "highest_NQR_line_MHz": 0.149}, "H15": {"Vzz_1e21_V_per_m2": 2.87, "asymmetry": 0.08, "isotope": "2H", "quadrupole_coupling_size_MHz": 0.198, "highest_NQR_line_MHz": 0.153}, "H16": {"Vzz_1e21_V_per_m2": 2.87, "asymmetry": 0.07, "isotope": "2H", "quadrupole_coupling_size_MHz": 0.198, "highest_NQR_line_MHz": 0.152}, "O": {"Vzz_1e21_V_per_m2": -18.1, "asymmetry": 0.28, "Vzz_axis": "at 89° to its shortest bond (to C)", "isotope": "17O", "quadrupole_coupling_size_MHz": 11.2, "highest_NQR_line_MHz": 3.31}}}, "ground_state": {"method": "r²SCAN+rVV10", "program": "dft", "energy_above_hull_meV_per_atom": 176, "magnetic_order": "none"}, "notes_on_the_results": {"notes": ["By Löwdin's projections, O's p orbital along the axis of Vzz holds 1.85 electrons, and the two across it 1.43 each on average. These counts move charge from anions to cations, so they compare only between sites with like neighbours, and to about 0.03 electron. In our tests such counts followed large changes of a gradient, but not always those of about 10%.", "The remaining notes are on the crystal's structure and ground state.", "Its volume ends 8% smaller and its cell's b ends 7% shorter than in the measured structure from which it began. The calculation leaves out thermal and zero-point expansion."]}, "run_times": {"this_property": ["r²SCAN+rVV10 single point with electric field gradients (80 atoms, 60 k-points): 30 s on 16 vCPUs (Intel Xeon).", "r²SCAN+rVV10 single point (80 atoms, 60 k-points): 58 s on 16 vCPUs (Intel Xeon).", "Together these used 23 vCPU-minutes."]}}